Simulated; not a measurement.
{"formula": "La2GeS5", "space_group": "P2_1/c", "property": "orbital make-up of the electronic states", "method": {"name": "r²SCAN, with Löwdin's projections of the states", "program": "our DFT code", "known_error": "In our tests on 61 crystals, our DFT code and VASP agreed within 0.05 eV on a centre and 1 point on a share nine times in ten, but another choice of orbitals often changes a share by 10 to 60% of itself, and typically moves a centre by 0.1 eV, or by 0.3 for an early metal's d and 0.7 for a metal's p."}, "notes": ["Our DFT code projects the states on free atoms' orbitals, made orthogonal by Löwdin's method, and our own script averages over energy, so counts and shares are approximate.", "A shell's centre is the mean energy of the middle 80% of its filled states, over all its element's atoms, and its marks are the means around their 10% and 90% points. Its count includes its share of the bonds, so a formally empty shell has one too.", "Energies are from the valence-band top, and states are counted down to −12 eV, or −17 for La 5d, Ge 4s, Ge 4p and S 3p. A shell may have gaps between its marks, so its centre is a mean and needn't be a level. Weight in a distant band can pull a mark far out, and the centre too.", "The shares of the highest filled and the lowest empty state are means over any states that are degenerate with them. Those within 0.3 eV can differ, since a flatter band nearby can outweigh that state.", "The rest of the states lies in shells that aren't named, such as most elements' outer s, or in no orbital, as between the atoms. Most metals' empty p shells aren't projected on, so their neighbours' counts and shares take in part of that weight.", "The d shell of La is wide enough to take in part of the neighbours' states, so its weight in the filled states can be too high.", "The f shell of La is empty in the free atom, so its count is mixed in from other states, and its weight in the filled states depends much on the projection.", "r²SCAN puts the empty f levels of La too low, so their share of the lowest empty states can be too high.", "The remaining notes are on the crystal's structure and ground state.", "The gap in r²SCAN is typically 20 to 30% too narrow, by our tests."], "caution": "The crystal's structure or ground state is in some doubt; see the notes after the results.", "values": {"filled_shells": {"La 5d": {"electrons_per_atom": 1.7, "centre_eV": null, "lower_mark_eV": null, "upper_mark_eV": -0.8}, "La 4f": {"electrons_per_atom": 0.2, "centre_eV": -1.28, "lower_mark_eV": -4.0, "upper_mark_eV": -0.3}, "Ge 4s": {"electrons_per_atom": 1.2, "centre_eV": -9.92, "lower_mark_eV": -13.8, "upper_mark_eV": -6.2}, "Ge 4p": {"electrons_per_atom": 2.2, "centre_eV": null, "lower_mark_eV": null, "upper_mark_eV": -2.7}, "S 3p": {"electrons_per_atom": 4.7, "centre_eV": -2.01, "lower_mark_eV": -4.6, "upper_mark_eV": -0.6}}, "shares_within_0.3_eV_of_the_valence_band_top_percent": {"S 3p": 88, "La 5d": 5, "La 4f": 4, "Ge 4p": 1, "the rest": 3}, "shares_within_0.3_eV_of_the_conduction_band_bottom_percent": {"La 5d": 29, "S 3p": 24, "Ge 4s": 19, "La 4f": 18, "Ge 4p": 1, "the rest": 9}, "shares_of_the_highest_filled_state_percent": {"S 3p": 89, "La 5d": 5, "La 4f": 2, "Ge 4p": 1, "the rest": 3}, "shares_of_the_lowest_empty_state_percent": {"La 5d": 32, "S 3p": 25, "Ge 4s": 20, "La 4f": 14, "Ge 4p": 2, "the rest": 8}}, "structure": {"cell": {"a": 7.697, "b": 12.791, "c": 7.961, "beta": 101.33}, "sites": [["La", "4e", 0.1594, 0.1667, 0.1333], ["La", "4e", 0.2394, 0.5933, 0.0423], ["Ge", "4e", 0.338, 0.6166, 0.5921], ["S", "4e", 0.1297, 0.7054, 0.6966], ["S", "4e", 0.1365, 0.1206, 0.4979], ["S", "4e", 0.1713, 0.5272, 0.3823], ["S", "4e", 0.4198, 0.0068, 0.2827], ["S", "4e", 0.4641, 0.2319, 0.9511]], "relaxed_in": "r²SCAN", "starting_structure": "a measured one from the Crystallography Open Database"}, "ground_state": {"method": "r²SCAN", "program": "our DFT code", "energy_above_hull_meV_per_atom": 0, "magnetic_order": "none"}, "notes_on_the_results": {"notes": ["Part of La 5d lies far down, among the s bands, which pull its lower mark down to −11.6 eV, and can pull its centre too, which comes out at −3.20 eV, so neither is given as a value.", "Part of Ge 4p lies far down, among the s bands, which pull its lower mark down to −12.2 eV, and can pull its centre too, which comes out at −6.38 eV, so neither is given as a value.", "The remaining notes are on the crystal's structure and ground state.", "Learned potentials relaxed some other structures of this formula and put them higher, and DFT didn't calculate them, so one may still be lower."]}, "run_times": {"this_property": ["Our DFT code, r²SCAN single point with density of states (32 atoms, 48 k-points, 280-point k-mesh for the density of states): 2.1 min on 16 vCPUs (AMD EPYC)."]}}